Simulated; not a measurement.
{"formula": "ZnCr2O4", "space_group": "Fd-3m", "property": "relaxed structure and ground state", "method": {"name": "r²SCAN+D3", "program": "dft", "in_general": "The crystal is relaxed with density functional theory in a plane-wave PAW code, using r²SCAN+D3, with spin. That is r²SCAN, a meta-GGA functional, with the D3(BJ) correction for dispersion forces. DFT starts from a learned potential's guess (PET-MAD or PET-OMat) where that lies near the starting structure, and from the starting structure too where the guess goes far. A few collinear magnetic orders are tried wherever a moment survives, and the relaxation keeps the starting symmetry unless such an order lowers it. All this is at 0 K, for perfectly ordered crystals, without zero-point energy, spin–orbit coupling or a Hubbard U. D3 adds an attraction between pairs of atoms, whose strength goes by their elements and their numbers of neighbours. It is used with Becke–Johnson damping and without its three-body term. D4 has one, but its pair terms differ too, since they depend on charges and have other fitted numbers. In the binding between layers, chains or molecules, that difference outweighed the triples in about half of 38 crystals that we compared. For some elements the pairs' strength can change abruptly with the number of neighbours, which put steps of up to 75 meV per atom in the energies of their measured crystals as we scaled the cells. Such steps turned up with Cr, Mn, Fe, Co, Ni, Ge, Mo, Tc, Ru, Pd, In, Sn, W, Re, Tl and Pb, though seldom with some of them."}, "notes": ["The dispersion term of r²SCAN+D3 can change abruptly with an atom's number of neighbours. As we scaled measured crystals' cells, this put steps of up to 53 meV per atom in the energies of some with Cr. We didn't check this crystal or its elements' references for such a step. One could make its cell and energy wrong."], "values": {"volume_Å3_per_atom": 10.19, "density_g_per_cm3": 5.43, "formation_energy_eV_per_atom": -2.291, "band_gap_eV": 2.65, "least_direct_gap_eV": 2.65, "magnetic_order": "antiferromagnetic", "net_spin_moment_μB_per_formula_unit": 0.0, "largest_atomic_spin_moment_μB": 2.4}, "structure": {"origin_choice": 2, "cell": {"a": 8.294}, "sites": [["Zn", "8a", 0.125, 0.125, 0.125], ["Cr", "16d", 0.5, 0.5, 0.5], ["O", "32e", 0.261, 0.261, 0.261]], "relaxed_in": "r²SCAN+D3", "starting_structure": "a measured one from the Crystallography Open Database", "before_relaxation": {"space_group": "Fd-3m", "origin_choice": 2, "cell": {"a": 8.329}, "sites": [["Zn", "8a", 0.125, 0.125, 0.125], ["Cr", "16d", 0.5, 0.5, 0.5], ["O", "32e", 0.2666, 0.2666, 0.2666]]}}, "measured": ["Measured at 298 K: a = 8.329 Å (Levy, American Mineralogist, 2005; COD 9003703). The relaxed volume is 1.3% smaller. In the measured cell, the relaxed fractional coordinates put every atom within 0.09 Å of its measured place."], "notes_on_the_results": {"notes": ["Relaxed ZnCr₂O₄: space group Fd-3m, 14 atoms in the primitive cell, 10.19 Å³ per atom, 5.43 g/cm³", "Neighbours: Zn has 4 O at 1.95 Å [ZnO₄ tetrahedron]. Cr has 6 O at 1.99 Å [CrO₆ octahedron, angles 85 to 95°]. O has 1 Zn at 1.95 Å and 3 Cr at 1.99 Å. The shortest Cr–Cr distance is 2.93 Å, Zn–Cr 3.44 Å and Zn–Zn 3.59 Å.", "Formation energy: −2.291 eV per atom, from hcp Zn (space group P6_3/mmc), antiferromagnetic bcc Cr (space group Im-3m) and O₂ molecules.", "Magnetism: antiferromagnetic, with no net moment. Spins are opposed in 2/3 of the Cr–Cr pairs at 2.93 Å. The spins form (210) layers 0.9 Å apart, two up and two down. The moments within atomic spheres, whose radii are about 0.4 of each atom's shortest bond and so grow with it, are Cr ±2.40 μB.", "This is the lowest state found from six collinear starts. On the structure relaxed from parallel spins, rougher runs with fewer k-points give the states these energies in meV per Cr, by the share of Cr–Cr pairs that are opposed: this order (2/3 at 2.94 Å and 1/3 at 5.09 Å), −36; 2/3 at 2.94 Å and 2/3 at 5.09 Å, −33; half at 2.94 Å and half at 5.09 Å, −25; 1/3 at 2.94 Å and 2/3 at 5.09 Å, −19.0; parallel, 0. With each relaxed and with the full k-points, this state lies 40 meV per Cr below parallel spins. The list leaves out the state without moments, which lies at +2212.", "This order strains the crystal by up to 0.4% and shifts atoms by up to 0.01 Å, which is averaged out in the structure above.", "Band gap (r²SCAN+D3): 2.65 eV, direct. That is in the zone of the magnetic cell, which is twice as large as the crystal's primitive cell and folds its bands."]}, "run_times": {"this_calculation": ["r²SCAN+D3 single point, 8 runs: from 3 s (14 atoms, 4×4×4 k-mesh, light settings) to 18 s (28 atoms, 32 k-points, spin-polarised, light settings) on 4 vCPUs (Intel Xeon), summing to 86 s.", "r²SCAN+D3 single point (28 atoms, 150 k-points, spin-polarised): 34 s on 16 vCPUs (Intel Xeon).", "r²SCAN+D3 relaxation (14 atoms, 4×4×4 k-mesh, spin-polarised, 5 steps): 24 s on 4 vCPUs (Intel Xeon).", "r²SCAN+D3 relaxation, 2 runs (28 atoms, 36 k-points, spin-polarised): 2.2 min (5 steps) and 3.3 min (7 steps) on 16 vCPUs (Intel Xeon).", "r²SCAN+D3 single point with band energies, 3 runs (28 atoms, 150 k-points, spin-polarised): from 48 s (bands at 19 k-points) to 78 s (bands at 65 k-points) on 16 vCPUs (Intel Xeon), summing to 3.3 min.", "s-dftd3, D3 dispersion energies at several volumes (14 atoms): 1 s on 4 vCPUs (AMD EPYC).", "Together these used 2.7 vCPU-hours."]}}